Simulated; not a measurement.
{"formula": "Si2Te3S", "space_group": "Cm", "property": "band gap", "method": {"name": "HSE06, without phonons or spin–orbit coupling, but for the values that name the coupling", "program": "dft", "known_error": "In our tests on 150 semiconductors to which it gave 1 to 4 eV, HSE06 missed the measured gap by 0.3 eV on average, and was up to about 1 eV too narrow in ionic ones."}, "notes": ["HSE06's band edges were sought on its k-mesh, at points where the ground state's bands lie at or near their edges, and where its own levels pointed to a narrower gap. So a place that symmetry doesn't fix is usually taken from those bands, and is only rough.", "The change that spin–orbit coupling makes to the gap is from HSE06 made self-consistent with it.", "Coordinates of k are in the reciprocal axes of the conventional cell."], "values": {"band_gap_eV": 1.38, "gap_type": "indirect", "valence_top_at": "near k = (0.73, 0, −0.65)", "conduction_bottom_at": "zone-boundary point k = (1, 0, 0)", "least_direct_gap_eV": 1.48, "least_direct_gap_at": "zone-boundary point k = (1, 0, 0)", "band_gap_with_spin_orbit_eV": 1.38, "least_direct_gap_with_spin_orbit_eV": 1.5}, "structure": {"cell": {"a": 11.691, "b": 6.172, "c": 6.51, "beta": 122.78}, "sites": [["Si", "4b", 0, 0.2403, 0], ["Te", "2a", 0.1334, 0, 0.366], ["Te", "2a", 0.3617, 0, 0.0793], ["Te", "2a", 0.6263, 0, 0.8925], ["S", "2a", 0.894, 0, 0.717]], "relaxed_in": "r²SCAN+rVV10", "starting_structure": "a calculated one from the Open Quantum Materials Database"}, "ground_state": {"method": "r²SCAN+rVV10", "program": "dft", "energy_above_hull_meV_per_atom": 52, "band_gap_eV": 0.87, "band_gap_with_spin_orbit_eV": 0.88, "magnetic_order": "none"}, "run_times": {"this_property": ["HSE06 single point with band energies, 2 runs (6 atoms): 25 s (3×3×3 k-mesh, bands at 2 k-points) and 82 s (75 k-points, bands at 3 k-points) on 16 vCPUs (AMD EPYC).", "HSE06+SOC single point with band energies (6 atoms, 3×3×3 k-mesh, bands at 2 k-points): 1.8 min on 16 vCPUs (AMD EPYC).", "Together these used 57 vCPU-minutes."]}}